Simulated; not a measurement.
{"formula": "CdF2", "space_group": "Fm-3m", "property": "refractive index and optical absorption", "method": {"name": "r²SCAN by independent particles, moved to HSE06's gap, without excitons, local fields, phonons or spin–orbit coupling", "program": "our DFT code", "known_error": "In our tests on 54 crystals with direct gaps over 1.2 eV, it missed the refractive index measured below the gap by 3% on average, while Abbe numbers were about a quarter too high, and absorption near the edge was often only half the measured."}, "notes": ["The onsets rest on HSE06's gap, which is too narrow in such halides, and leave out excitons, which lower a real edge and so take back part of that error. In our tests on five, that gap lay from 1.5 eV under the measured edge of absorption to 0.3 above it.", "The remaining notes are on the crystal's structure and ground state.", "The gap of a halide in r²SCAN is typically 25 to 35% too narrow, by our tests."], "structure": {"cell": {"a": 5.389}, "sites": [["Cd", "4a", 0, 0, 0], ["F", "8c", 0.25, 0.25, 0.25]], "relaxed_in": "r²SCAN", "starting_structure": "a measured one from the Crystallography Open Database"}, "values": {"refractive_index_at_long_wavelengths": 1.59, "electronic_permittivity": 2.52, "refractive_index_at_589_nm": 1.6, "abbe_number": 66, "onset_of_direct_absorption_at_1_per_μm_eV": 5.98, "onset_above_band_gap_eV": 0.78, "onset_of_direct_absorption_at_10_per_μm_eV": 6.46, "direct_absorption_at_589_nm_per_μm": 0, "efficiency_of_an_ideal_solar_cell_0.5_μm_thick_by_direct_absorption_percent": 0.0}, "measured": ["The measured electronic permittivity is about 2.4 (quoted by Cappellini et al., arXiv:1302.2571, 2013).", "The measured refractive index is 1.573, for light of 632.8 nm, on a single crystal (quoted by Buchinskaya et al., Crystallography Reports, 2025).", "An index that is measured with visible or near-infrared light lies above its long-wavelength limit, and the more so the nearer the light is to the gap.", "Measured: electronic permittivity 2.4.", "Measured: electronic permittivity 2.4 (fluorite).", "Measured: refractive index 1.56 (C1 (fluorite), at 589 nm).", "Measured: refractive index 1.56 (at 589 nm, 298 K)."], "ground_state": {"method": "r²SCAN", "program": "our DFT code", "energy_above_hull_meV_per_atom": 0, "magnetic_order": "none"}, "notes_on_the_results": {"notes": ["Every transition is moved up by 1.49 eV, which makes the least direct gap 5.79 eV, as in HSE06. The band gap in HSE06 is 5.21 eV, and without phonons nothing is absorbed between the two.", "The transition across r²SCAN's least direct gap, at Γ, is forbidden or nearly so: its Kane energy 2|p|²/m is under 0.01 eV. The first transition at that point whose mean Kane energy is 1 eV or more lies 0.48 eV higher.", "Up to 13 eV, the mean ε₂, smoothed, has peaks of 1.2 at 9.2 eV and 2.7 at 12.4 eV.", "The remaining notes are on the crystal's structure and ground state.", "Only estimates put some other structures of this formula higher, so one may still be lower. They rest on stored DFT results in our DFT code's r²SCAN+rVV10 and VASP's r²SCAN+D4, shifted by a fit to the scale of our DFT code's r²SCAN. Only the shift depends on structures that a learned potential relaxed."]}, "run_times": {"this_property": ["Our DFT code, HSE06 single point with band energies (3 atoms, 5×5×5 k-mesh, bands at 3 k-points): 5 s on 16 vCPUs (AMD EPYC).", "Our DFT code, r²SCAN single point with independent-particle optics, 2 runs (3 atoms, 432 k-points): 2 s (1 k-point for the optics, 6 empty bands) and 5 s (10 empty bands) on 4 vCPUs (AMD EPYC).", "Together these used 1.8 vCPU-minutes."]}}